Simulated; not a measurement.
{"formula": "Mn2RhS4", "space_group": "C2/m", "property": "magnetocrystalline anisotropy and orbital moments", "method": {"name": "r²SCAN with spin–orbit coupling, in the projected form, by second variation, summed by tetrahedra", "program": "dft", "known_error": "On 20 ferromagnetic metals in our tests, given their measured structures and orders, it had the measured easy direction for 16 and the anisotropy constant within a factor of two for 10, but another order can reverse its sign. r²SCAN has no unique form for spins that can tilt. On 60 random magnets with small cells, in the DFT code but with smearing, older PAW data and coarser k-meshes, the spin–orbit part in its multicollinear form, which we trust less, differed from the projected form's by a median of 21%, and had the other sign for 6. In the projected form, second variation came within 10% of self-consistent runs for 56 of the 58 of those that had both."}, "notes": ["These values belong to the calculated collinear order, which may well not be the real one, and another order would have others.", "In the calculated order, spins are opposed in all of the Mn–Mn pairs at 3.18 Å and in none at 3.58 Å. The real crystal's pattern can be another.", "The anisotropy is for 0 K, and includes the dipolar energy. We haven't tested the orbital moments against measurements.", "An element's sites are numbered as they come in the structure.", "The remaining notes are on the crystal's structure and ground state.", "Without a U, r²SCAN can turn an insulating sulfide or selenide with moments into a metal, as r²SCAN did GaV₄S₈ in our tests, though most such metals had no gap in HSE06 either.", "r²SCAN can give a metal moments that are too large, or that the real one lacks, and can choose the wrong order."], "caution": "The crystal's structure or ground state is in some doubt; see the notes after the results.", "structure": {"cell": {"a": 11.984, "b": 3.579, "c": 6.051, "beta": 115.14}, "sites": [["Mn", "4i", 0.2707, 0, 0.3037], ["Rh", "2a", 0, 0, 0], ["S", "4i", 0.1117, 0, 0.4352], ["S", "4i", 0.3668, 0, 0.016]], "relaxed_in": "r²SCAN", "starting_structure": "a calculated one from the Alexandria database"}, "values": {"anisotropy_constant_MJ_per_m3": 0.098, "anisotropy_energy_meV_per_magnetic_atom": 0.036, "easy_axis": "b", "hard_axis": "[−0.35 0 1]", "direction_is_clear_of_the_k_point_error": true, "orbital_moments_μB": {"spins along b": {"Mn": 0.004}, "spins along [0.59 0 1]": {"Mn": 0.006}}}, "ground_state": {"method": "r²SCAN", "program": "dft", "energy_above_hull_meV_per_atom": 75, "magnetic_order": "antiferromagnetic"}, "notes_on_the_results": {"notes": ["Spin–orbit coupling is added to the collinear state by second variation. In r²SCAN the spin moments within atomic spheres are Mn ±3.77, S2 ±0.07 μB.", "The easiest direction is b. Spins along [0.59 0 1] cost 0.0359 meV per magnetic atom more, and along [−0.35 0 1], the hardest, 0.1093. The barrier between the first two is K = 0.098 MJ/m³, to within about 0.016 from the k-points and how they are summed.", "In meV per magnetic atom, the energy along [0.59 0 1] less that along b is made of +0.0238 from spin–orbit coupling in second variation with smearing, −0.0120 from removing the smearing and +0.0242 from the dipolar fields between the atoms (without a sample's shape). Half the change in each element's spin–orbit energy is Mn +0.0643, Rh −0.0381, S −0.0004. That splits what two elements cause together equally between them, and would add up to the first part if second order were exact. The shares leave out what removing the smearing adds, so they are at best a rough guide to which element causes the anisotropy.", "Orbital moments are means over a site's atoms, projected on orthogonalised (Löwdin) atomic orbitals, in second variation, and positive where parallel to the atom's spin.", "The dipolar part is summed over the spin density of the run without spin–orbit coupling. It leaves out each atom's field on itself, taking an atom to be all the points that lie nearest to it. With touching spheres as the atoms, it would be +0.0241 meV per magnetic atom, in place of +0.0242.", "In its projected form, r²SCAN sees the spin density only along the direction that is being tested, so a tilt of the spins away from that direction has no exchange field.", "The finest k-mesh has 1,800 points. The directions' energies are summed on it by tetrahedra, which have no smearing but converge more slowly with the k-mesh. The density, the spin and orbital moments and the elements' shares have a Gaussian smearing of 0.1 eV. The PAW data and the cutoff, of 528 eV, are the defaults of the DFT code.", "The remaining notes are on the crystal's structure and ground state.", "Another structure of this formula, one built by analogy with a form of Ni₂RhS₄, in space group Imma, lies 45 meV per atom below the crystal."]}, "run_times": {"this_property": ["r²SCAN single point (14 atoms, 225 k-points, spin-polarised): 60 s on 8 vCPUs (Intel Xeon).", "NumPy and SciPy, dipolar sum over the spin density: 12 s on 8 vCPUs (Intel Xeon).", "r²SCAN single point with force-theorem magnetic anisotropy, continued from the converged state (14 atoms, 225 k-points, 1,800-point k-mesh for the non-self-consistent bands, spin-polarised): 9.6 min on 8 vCPUs (Intel Xeon).", "Together these used 87 vCPU-minutes."]}}